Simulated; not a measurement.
{"formula": "Ca2Bi2O5", "space_group": "P-1", "property": "relaxed structure and formation energy", "method": {"name": "r²SCAN", "program": "dft", "known_error": "On oxides and halides in our tests, it missed measured formation enthalpies by 0.07 eV per atom and volumes by 1% on average. Its competing phases and elements may have used one too. Put on one zero, their energies agreed within 0.13 meV per atom in nine of ten, but about one magnetic run in fifty ended in another state."}, "notes": ["The values with spin–orbit coupling rest on a further run, with no atom moved. All the others leave it out. In our tests on four compounds of Pb, formation energies lay 0.12 eV per atom below measured enthalpies on average without the coupling, and 0.03 below with it.", "The hull is built from a list of measured and predicted phases of these elements, in the same method. Most of those were relaxed by a learned potential and then loosely by DFT, which in a few left the potential's cell as it was.", "Without spin–orbit coupling, which lowers free atoms of Tl, Pb, Bi and Po, the cohesive energy is too high.", "A label such as Ca1 counts that element's sites, in the structure's order.", "The formation energy is relative to fcc Ca, rhombohedral Bi and O₂ molecules."], "structure": {"cell": {"a": 10.112, "b": 10.165, "c": 10.524, "alpha": 107.45, "beta": 116.87, "gamma": 93.32}, "sites": [["Ca", "2i", 0.0232, 0.4407, 0.3368], ["Ca", "2i", 0.071, 0.6709, 0.161], ["Ca", "2i", 0.1552, 0.9101, 0.9771], ["Ca", "2i", 0.2992, 0.2841, 0.1855], ["Ca", "2i", 0.3947, 0.653, 0.4848], ["Ca", "2i", 0.3993, 0.8426, 0.8538], ["Bi", "2i", 0.0727, 0.8116, 0.5341], ["Bi", "2i", 0.189, 0.0734, 0.3326], ["Bi", "2i", 0.2507, 0.1655, 0.8215], ["Bi", "2i", 0.2926, 0.5572, 0.0138], ["Bi", "2i", 0.3484, 0.4248, 0.6478], ["Bi", "2i", 0.4793, 0.9305, 0.3051], ["O", "2i", 0.0248, 0.0636, 0.7223], ["O", "2i", 0.0722, 0.5858, 0.9231], ["O", "2i", 0.1029, 0.1203, 0.1382], ["O", "2i", 0.12, 0.4239, 0.5786], ["O", "2i", 0.1362, 0.769, 0.7366], ["O", "2i", 0.152, 0.6708, 0.4081], ["O", "2i", 0.1949, 0.3403, 0.9668], ["O", "2i", 0.2228, 0.8829, 0.22], ["O", "2i", 0.3015, 0.959, 0.6773], ["O", "2i", 0.3254, 0.4049, 0.4339], ["O", "2i", 0.3315, 0.0897, 0.9968], ["O", "2i", 0.3251, 0.606, 0.232], ["O", "2i", 0.3991, 0.8324, 0.0724], ["O", "2i", 0.4286, 0.1331, 0.3409], ["O", "2i", 0.441, 0.638, 0.7257]], "relaxed_in": "r²SCAN", "before_relaxation": {"source": "a calculated one from the Materials Project", "space_group": "P-1", "cell": {"a": 10.236, "b": 10.284, "c": 10.663, "alpha": 107.27, "beta": 116.96, "gamma": 93.73}, "sites": [["Ca", "2i", 0.0208, 0.4423, 0.3375], ["Ca", "2i", 0.0707, 0.6684, 0.16], ["Ca", "2i", 0.1537, 0.9074, 0.9756], ["Ca", "2i", 0.2984, 0.2845, 0.183], ["Ca", "2i", 0.3934, 0.6521, 0.4842], ["Ca", "2i", 0.3982, 0.8397, 0.8537], ["Bi", "2i", 0.0735, 0.8117, 0.5344], ["Bi", "2i", 0.1926, 0.0752, 0.3329], ["Bi", "2i", 0.2514, 0.1635, 0.8212], ["Bi", "2i", 0.2935, 0.5589, 0.0131], ["Bi", "2i", 0.3497, 0.4239, 0.6471], ["Bi", "2i", 0.4778, 0.9275, 0.3039], ["O", "2i", 0.0221, 0.0557, 0.7052], ["O", "2i", 0.0708, 0.5847, 0.9225], ["O", "2i", 0.103, 0.1212, 0.1368], ["O", "2i", 0.1183, 0.4199, 0.5768], ["O", "2i", 0.1375, 0.7681, 0.7385], ["O", "2i", 0.1524, 0.6696, 0.4053], ["O", "2i", 0.1931, 0.338, 0.9644], ["O", "2i", 0.2198, 0.8812, 0.2164], ["O", "2i", 0.3072, 0.961, 0.6823], ["O", "2i", 0.3259, 0.4034, 0.4325], ["O", "2i", 0.3315, 0.0883, 0.9994], ["O", "2i", 0.333, 0.6077, 0.2351], ["O", "2i", 0.3959, 0.8226, 0.0687], ["O", "2i", 0.4298, 0.133, 0.3479], ["O", "2i", 0.4418, 0.6392, 0.7255]]}}, "values": {"formation_energy_eV_per_atom": -2.166, "energy_above_hull_meV_per_atom": 7, "cohesive_energy_eV_per_atom": 4.71, "band_gap_eV": 3.09, "gap_is_direct": false, "least_direct_gap_eV": 3.18, "density_g_per_cm3": 6.43, "volume_Å3_per_atom": 16.6, "magnetic_order": "none", "formation_energy_with_spin_orbit_eV_per_atom": -2.083, "band_gap_with_spin_orbit_eV": 3.02, "least_direct_gap_with_spin_orbit_eV": 3.08, "dimensions_of_bonding": 3, "is_polar": false, "nearest_neighbours_Å": {"Bi–O": 2.05, "Ca–O": 2.25}, "neighbours": {"Ca1, Ca5 and Ca6": "6 O (5 at 2.25 to 2.42 and 1 at 2.72 to 2.84 Å) [more O from 3.28 Å]", "Ca2, Ca3 and Ca4": "7 O (6 at 2.28 to 2.59 and 1 at 3.02 to 3.16 Å) [more O from 3.30 Å]", "Bi1": "5 O (3 at 2.10 to 2.23, 1 at 2.57 and 1 at 2.95 Å) [1 more O at 3.11 Å]", "Bi2, Bi3 and Bi6": "4 O at 2.05 to 2.43 Å [BiO₄, all to one side, with angles of 74 to 173°]", "Bi4": "4 O (3 at 2.06 to 2.18 and 1 at 2.72 Å) [BiO₃ trigonal pyramid]", "Bi5": "3 O (1 at 2.06, 1 at 2.08 and 1 at 2.10 Å) [BiO₃ trigonal pyramid]", "O1": "3 Bi (1 at 2.07, 1 at 2.23 and 1 at 2.95 Å, the nearest two 163° apart) and 1 Ca at 3.02 Å", "O2": "1 Bi at 2.07 Å and 4 Ca (3 at 2.37 to 2.59 and 1 at 3.16 Å)", "O3, O5, O6 and O15": "1 Bi at 2.05 to 2.12 Å and 3 Ca at 2.25 to 2.55 Å", "O4 and O13": "2 Bi (1 at 2.07 to 2.08 and 1 at 2.57 to 2.72 Å) and 2 Ca at 2.33 to 2.49 Å", "O7 and O8": "2 Bi at 2.08 to 2.29 Å and 2 Ca at 2.31 to 2.44 Å", "O9": "3 Bi (1 at 2.23, 1 at 2.33 and 1 at 2.43 Å) and 1 Ca at 2.37 Å", "O10": "1 Bi at 2.10 Å and 4 Ca (2 at 2.41, 1 at 2.72 and 1 at 2.84 Å)", "O11": "1 Bi at 2.06 Å and 4 Ca (2 at 2.37, 1 at 2.50 and 1 at 2.81 Å)", "O12": "1 Bi at 2.06 Å and 3 Ca (1 at 2.30, 1 at 2.52 and 1 at 3.14 Å)", "O14": "2 Bi at 2.12 and 2.42 Å and 2 Ca at 2.34 and 2.56 Å"}, "shortest_distances_of_other_pairs_Å": {"Ca–Ca": 3.28, "Ca–Bi": 3.33, "Bi–Bi": 3.44}, "lowest_mixture_of_other_formulas": [{"formula": "CaBi2O4", "space_group": "C2/c", "share_of_atoms": 0.778, "formation_energy_eV_per_atom": -1.875, "structure_is_from": "the Materials Project"}, {"formula": "CaO", "space_group": "Fm-3m", "share_of_atoms": 0.222, "formation_energy_eV_per_atom": -3.219, "structure_is_from": "the Materials Project"}], "energy_above_that_mixture_meV_per_atom": 7}, "measured": ["Measured: density 6.468 g/cm³ (from XRD lattice parameters)."], "notes_on_the_results": {"notes": ["DFT reaches this structure both by itself and after a learned potential has taken the relaxation's first steps. No distortion of lower symmetry was looked for, except any that an order of spins or orbitals brings, so the crystal may be unstable against one.", "Through its 6 to 7 O, each Ca shares a face with 0 to 1 Ca, edges with 2 to 4 Ca and 1 to 4 Bi, and corners with 2 to 5 Ca and 2 to 5 Bi. Through its 3 to 5 O, each Bi shares edges with 1 to 4 Ca and 0 to 1 Bi, and corners with 2 to 5 Ca and 1 to 3 Bi (Bi–O–Bi 87 to 163°).", "Learned potentials relaxed some other structures of this formula and put them higher, and DFT didn't calculate them, so one may still be lower. The nearest are in space groups P2_1/c and Pbam, and are estimated to lie about 35 and 170 meV per atom higher.", "The relaxed crystal is itself among the listed phases, one from the Materials Project, and the Materials Project or the COD lists a sample in its space group.", "No moments survive from a start with parallel spins.", "The band gap is indirect, from a point near k = (0.15, −0.5, 0.32) to the zone-boundary point k = (0.5, 0, 0). The least direct gap lies at a point near k = (0.53, −0.35, 0.08). Here k is in the reciprocal axes of the conventional cell.", "Without spin–orbit coupling, a wide gap in r²SCAN of an oxide of Bi is typically within about 10% of the measured edge of absorption."]}, "run_times": {"relaxation_and_ground_state": ["The learned potential PET-MAD, first guess at the structure, which DFT may not use (54 atoms): 21 s on 4 vCPUs (AMD EPYC).", "r²SCAN single point, 4 runs (54 atoms): from 13 s (8 k-points) to 41 s (48 k-points) on 16 vCPUs (AMD EPYC), summing to 1.9 min.", "r²SCAN relaxation, 2 runs (54 atoms): 27 s (8 k-points, 7 steps) and 40 s (18 k-points, 6 steps) on 16 vCPUs (AMD EPYC).", "r²SCAN single point with band energies, 3 runs (54 atoms, 18 k-points): from 29 s (bands at 15 k-points) to 45 s (bands at 37 k-points) on 16 vCPUs (AMD EPYC), summing to 1.9 min.", "r²SCAN+SOC single point with band energies (54 atoms, 8 k-points, bands at 13 k-points): 81 s on 16 vCPUs (AMD EPYC).", "Together these used 1.7 vCPU-hours."]}}